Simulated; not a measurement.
{"material": "rutile TiO₂ with 2 Te for Ti in 8 formula units, with its cations in a quasi-random order, stress-free", "wanted": "its permittivity, soft modes and gap, as a capacitor's dielectric", "series": ["rutile TiO₂ with 2 M for Ti in 8 formula units, with its cations in a quasi-random order, stress-free: M changes", "rutile TiO₂ with n times 1 Te for Ti, with its cations in a quasi-random order, stress-free: the share changes"], "method": "Plane-wave PAW DFT in VASP 6.6.1 (a patched build, r10), at 0 K and without spin, in a neutral periodic cell, Ti₆Te₂O₁₆. It has a cutoff of 600 eV, mostly the GW potentials, a correction for Pulay stress, and 16 k-points, moved a quarter of a step off Γ. Its cations' order is the one in that cell whose pair correlations are nearest to a random alloy's. The learned potential PET-MAD searched for distortions from 34 shaken starts, and PBEsol relaxed its lowest 2 minima and went on from the lowest. As the cell repeats, its added Te atoms form endless rows of sites under 4.7 Å apart. Each functional relaxed the atoms and the lattice itself, and went on downhill wherever a vibration at Γ was unstable, alone or with a strain, whose stiffness was taken from the learned potential. So only distortions with this cell's period were tried. Force constants are by central differences: along all 69 directions in PBEsol, and along the soft and polar ones (21 in r²SCAN+rVV10 and 13 in the LDA) in the others, with PBEsol's between the rest. Optical permittivities and Born charges are by perturbation theory, which VASP doesn't have for meta-GGAs. So each permittivity that is labelled r²SCAN+rVV10 has that functional's structure and forces, but PBEsol's optical part and Born charges on that structure. For fields of 1 MV/cm, the atoms are relaxed at fixed strain under the field's forces on their zero-field Born charges, with the symmetry that the field leaves. Gaps are on a finer mesh through Γ. A hybrid's is for the r²SCAN+rVV10 structure, as PBEsol's gap there plus the hybrid's change from it on a coarse mesh. The dielectric-dependent hybrid is PBE0 with its share of exact exchange set to 1 over PBEsol's mean optical permittivity there.", "definitions": "Permittivities are relative and at fixed strain, for one domain with classical ions at 0 K, and have no part from moving walls, hopping defects or carriers. a, b and c are the conventional axes of the ideal rutile structure, as this cell deforms them. Where it shears them, values along a, b and c are along the three perpendicular directions that lie nearest to them. A mean is a third of the trace. A numerical range is for every force constant being 0.1 eV/Å² stiffer or softer, and a permittivity is given as over a value where a direction that carries a dipole is too flat to resolve. The permittivity between two fields is the change in electric displacement over the change in field, each applied to the relaxed cell. An axis's soft mode is the lowest transverse vibration that gives at least a tenth of the ions' permittivity along it, or else the one that gives most. Where several give about a tenth, a slight change in the forces can change which that is. A negative frequency is an imaginary one. A polar distortion is one that allows a polarisation which the ions on their ideal sites wouldn't, and may be only a dopant's off-centring. Shifts are from the nearest ideal sites, less the anions' mean shift. Their polarisation has no part from the electrons, and includes that of the atoms that move around a dopant or vacancy, which isn't ferroelectricity. Space groups hold within 0.012 Å, and coordinations are Hoppe's effective ones. A cell's framework is the bonds of the cations on Ti's sites, up to 1.3 times each one's mean length. The cell counts as its phase while it keeps most of the ideal framework's bonds, gains few others, and keeps roughly its shape, so it may be tilted, distorted, or rebuilt around a dopant.", "known_errors": ["Against measurements, where the first method is judged by marks that were set beforehand. In these checks alone, a cell with any polar distortion counts as having a 1/ε of 0, since none of the measured crystals is ferroelectric.", "1/ε of rutile, anatase, SnO₂ and GeO₂ at room temperature, in r²SCAN+rVV10, PBEsol and the LDA: 7 values are off by a mean 27%, 31% and 21%, or with signs −23%, −31% and −19% (mark 20%). That misses.", "1/ε of rutile, titanates and BaZrO₃ under 50 K, in r²SCAN+rVV10, PBEsol and the LDA: 6 values are off by a mean 32%, 49% and 31%, or with signs −27%, −49% and −2.7% (mark 20%). That misses.", "1/ε between undoped oxides or their axes, in r²SCAN+rVV10, PBEsol and the LDA: 20 changes are off by 23%, 24% and 26% of their mean size (mark 50%); the sign is right in 20, 20 and 20 of 20 (mark 80%). That passes. Scored again afterwards, with each polar cell's own permittivity: 20 changes are off by 24%, 26% and 26% of their mean size; the sign is right in 20, 19 and 20 of 20.", "1/ε with doping or alloying, in rutile, perovskites and MgO, where Al in rutile has only a sign, in r²SCAN+rVV10, PBEsol and the LDA: 7 changes are off by 132%, 122% and 136% of their mean size (mark 50%); the sign is right in 8, 5 and 7 of 10 (mark 80%). That misses. Scored again afterwards, with each polar cell's own permittivity: 7 changes are off by 62%, 72% and 63% of their mean size; the sign is right in 8, 6 and 7 of 10.", "SrTiO₃'s permittivity between ±1 MV/cm at room temperature, from a fit that is probably extrapolated, and which of two directions in rutile a field lowers more, in r²SCAN+rVV10, PBEsol and the LDA: 1 value is off by 39%, 54% and 17%, or with signs 39%, 54% and 17% (mark 30%); the sign is right in 1, 1 and 1 of 1 (mark 100%). That misses.", "Undoped oxides' soft modes at room temperature, in r²SCAN+rVV10, PBEsol and the LDA: 11 values are off by a mean 17%, 27% and 15%, or with signs −14%, −27% and −9% (mark 15%). That misses.", "Undoped oxides' lattice constants at room temperature, in r²SCAN+rVV10, PBEsol and the LDA: 12 values are off by a mean 0.2%, 0.3% and 1.2%, or with signs −0.2%, −0.3% and −1.2% (mark 0.5%). That passes.", "Undoped oxides' optical permittivity, which for the first method is PBEsol's on its structure, in r²SCAN+rVV10, PBEsol and the LDA: 7 values are off by a mean 15%, 16% and 15%, or with signs 15%, 16% and 15% (mark 10%). That misses.", "Undoped oxides' gaps, mostly optical ones, in HSE06, the dielectric-dependent hybrid, r²SCAN+rVV10, PBEsol and the LDA: 18 values are off by a mean 8%, 6%, 29%, 42% and 40%, or with signs −2.6%, 3.0%, −29%, −42% and −40% (mark 10%); 11 changes are off by 38%, 20%, 38%, 48% and 43% of their mean size (mark 50%); the sign is right in 10, 11, 10, 9 and 10 of 11 (mark 80%). That passes.", "Undoped rutile TiO₂ is much too soft here. Its permittivity in r²SCAN+rVV10 is about 270 along a and 440 along c, against a measured 90 and 167 at room temperature, and 115 and 251 at 4 K (Samara and Peercy). So it probably turns polar too readily with strain or dopants. In PBEsol even the stress-free crystal distorts, by its vibration at (½, ½, ¼), which the real one doesn't.", "A ferroelectric cell's permittivity is that of one frozen domain. So a dopant or strain that makes it more polar can lower it here, and yet raise it at room temperature, by bringing the Curie point nearer. No such permittivity has a check against measurements.", "A finer k-mesh moved a soft mode's force constant by up to 0.1 eV/Å² in rutile, anatase and SrTiO₃, which is about 3% of a permittivity of 100, and 30% of one of 1,000. Equivalent axes can differ by as much. Four cases were repeated whole on finer meshes, which moved their gaps by under 1%.", "In the first 63 repeats in Quantum ESPRESSO, with other potentials, PBEsol's 1/ε differed by a median 3%. Soft crystals differed more: KTaO₃'s permittivity was about 330 here and 2,500 there, and BaO's 109 and 75.", "A doped cell is one arrangement, and not an average over them. So the arrangement, and the cell's shape, can decide the sign of a change, and of a trend with the share.", "The learned potential slightly favours polar forms. Of the first 135 cells that were searched again from another seed, two ended lower, by 1 and 4 meV per formula unit. "], "doubts": ["Some of these results are doubtful; see the notes after them."], "principal_static_permittivities": {"PBEsol": [93.0, 252, 445], "LDA": [109, 156, 221]}, "its_share_of_the_ions'_permittivity": {"PBEsol": [0.49, 0.49, 0.36], "LDA": [0.24, 0.24, 0.18]}, "the_cell's_lowest_and_highest_optical_vibration_per_cm": {"PBEsol": [45, 769]}, "gap_eV": {"PBEsol": 1.34, "LDA": 1.18, "HSE06": 2.52, "dielectric-dependent hybrid": 2.32}, "dielectric-dependent_hybrid's_share_of_exact_exchange": 0.126, "space_group": {"r²SCAN+rVV10": "Cm, with a polar distortion", "PBEsol": "Cm, with a polar distortion", "LDA": "Cm, with a polar distortion"}, "a_b_c_A": {"PBEsol": [4.684, 4.684, 3.075], "LDA": [4.64, 4.64, 3.05]}, "angles_deg": {"PBEsol": [89.9, 89.9, 89.9], "LDA": [89.9, 89.9, 89.9]}, "volume_per_formula_unit_A3": {"PBEsol": 33.73, "LDA": 32.83}, "polarisation_of_the_ions'_shifts_by_formal_charges_uC_per_cm2": {"PBEsol": 25.0, "LDA": 19.6}, "changes": {"from": "rutile TiO₂, stress-free", "the gap, in eV": {"PBEsol": -0.53, "LDA": -0.66, "HSE06": -0.88, "dielectric-dependent hybrid": -0.68, "methods_agree_on_the_sign": "yes"}}, "notes_on_the_results": {"doubts": ["In r²SCAN+rVV10 and PBEsol a vibration that carries a dipole is so soft that the static permittivity along b (the most polarisable axis in PBEsol) is uncertain by more than 20%.", "In PBEsol a field of 1 MV/cm seems to switch the cell to another polarisation or form, which may even lie slightly lower, so the permittivity between the fields includes that jump, and may not be reversible.", "In r²SCAN+rVV10, PBEsol and the LDA the cell is polar, so its permittivity may be a frozen ferroelectric's, and far from that at room temperature."]}, "run_times": ["a search with the learned potential PET-MAD, 4 runs (24 atoms): 63 to 151 s each on 16 vCPUs (AMD EPYC, Intel Xeon).", "PBEsol relaxation in VASP, 10 runs (24 atoms): 62 to 1,164 s each on 16 vCPUs (AMD EPYC, Intel Xeon).", "PBEsol forces on displaced atoms in VASP, 11 runs (24 atoms): 617 to 2,246 s each on 16 vCPUs (AMD EPYC, Intel Xeon).", "r²SCAN+rVV10 relaxation in VASP, 6 runs (24 atoms): 351 to 1,560 s each on 16 vCPUs (AMD EPYC).", "PBEsol permittivity and Born charges by perturbation theory in VASP, 3 runs (24 atoms): 571 to 1,030 s each on 16 vCPUs (AMD EPYC, Intel Xeon).", "r²SCAN+rVV10 forces on displaced atoms in VASP, 13 runs (24 atoms): 445 to 1,657 s each on 16 vCPUs (AMD EPYC).", "r²SCAN+rVV10 relaxation under constant forces in VASP, 6 runs (24 atoms): 891 to 2,583 s each on 16 vCPUs (AMD EPYC, Intel Xeon).", "r²SCAN+rVV10 levels on a fine mesh in VASP (24 atoms): 576 s on 16 vCPUs (AMD EPYC).", "PBEsol relaxation under constant forces in VASP, 3 runs (24 atoms): 753 to 1,233 s each on 16 vCPUs (AMD EPYC).", "PBEsol levels on a fine mesh in VASP, 5 runs (24 atoms): 213 to 429 s each on 16 vCPUs (AMD EPYC, Intel Xeon).", "LDA relaxation in VASP, 4 runs (24 atoms): 114 to 598 s each on 16 vCPUs (AMD EPYC).", "LDA forces on displaced atoms in VASP, 5 runs (24 atoms): 180 to 597 s each on 16 vCPUs (AMD EPYC, Intel Xeon).", "LDA permittivity and Born charges by perturbation theory in VASP (24 atoms): 893 s on 16 vCPUs (AMD EPYC).", "LDA relaxation under constant forces in VASP, 2 runs (24 atoms): 414 to 528 s each on 16 vCPUs (AMD EPYC).", "LDA levels on a fine mesh in VASP (24 atoms): 358 s on 16 vCPUs (AMD EPYC).", "HSE06 single point in VASP, 4 runs (24 atoms): 625 to 1,018 s each on 32 vCPUs (AMD EPYC, Intel Xeon).", "dielectric-dependent hybrid single point in VASP (24 atoms): 485 s on 32 vCPUs (AMD EPYC)."]}